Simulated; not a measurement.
{"formula": "SnSiS3", "space_group": "P2_1/c", "property": "dielectric response", "method": {"name": "r²SCAN perturbation theory for the field, and r²SCAN+rVV10 finite displacements for the vibrations, at 0 K", "program": "dft", "known_error": "In our tests against measurements, in r²SCAN, electronic permittivities of main-group and closed-shell compounds were typically 4% too high (65 crystals), and static ones under 20 were 4% off (85, mostly measured at room temperature)."}, "notes": ["The indices and the reflectance, at normal incidence, hold well below the gap and above the vibrations, and the polarisability is by Clausius and Mossotti's relation. A single permittivity is a mean over directions, and the single index and the reflectance follow from the mean electronic permittivity. The principal indices are listed lowest first, and the birefringence is their spread.", "Tensors have x along a and y in the plane of a and b, and a Born tensor is that of the atom at its site's listed position, with a row for each direction of the field. An element's sites are numbered in the structure's order.", "The listed frequencies are harmonic, at Γ and transverse, with each degenerate set given once. Stability away from Γ wasn't calculated.", "The values leave out spin–orbit coupling.", "The remaining notes are on the crystal's structure and ground state.", "The gap in r²SCAN+rVV10 is typically 20 to 30% too narrow, by our tests."], "structure": {"cell": {"a": 7.249, "b": 10.421, "c": 6.641, "beta": 105.9}, "sites": [["Sn", "4e", 0.134, 0.0671, 0.2861], ["Si", "4e", 0.3073, 0.7156, 0.4839], ["S", "4e", 0.0551, 0.6739, 0.9043], ["S", "4e", 0.2233, 0.5215, 0.4229], ["S", "4e", 0.4967, 0.7295, 0.7979]], "relaxed_in": "r²SCAN+rVV10", "starting_structure": "a calculated one from the Alexandria database"}, "values": {"static_permittivity": 17.8, "electronic_permittivity": 6.4, "ionic_permittivity": 11.4, "refractive_index": 2.53, "principal_refractive_indices": [2.345, 2.578, 2.655], "birefringence": 0.31, "reflectance_below_the_gap": 0.188, "electronic_polarisability_Å3_per_formula_unit": 18.5, "static_permittivity_tensor": [[9.36, 0, -3.47], [0, 29.5, 0], [-3.47, 0, 14.5]], "electronic_permittivity_tensor": [[5.69, 0, -0.43], [0, 7.05, 0], [-0.43, 0, 6.45]], "born_charges_e": [{"site": "Sn", "mean": 3.28, "tensor": [[2.61, -0.07, -0.55], [-0.7, 4.01, 0.08], [-0.48, 0.03, 3.21]]}, {"site": "Si", "mean": 2.8, "tensor": [[2.59, 0.71, 0.08], [-0.4, 2.85, -0.05], [-0.17, -0.21, 2.96]]}, {"site": "S1", "mean": -2.37, "tensor": [[-1.83, -0.39, 0.18], [-0.28, -3.71, 0.04], [0.48, -0.06, -1.56]]}, {"site": "S2", "mean": -1.99, "tensor": [[-1.66, -0.64, 0.02], [-0.48, -2.27, 0.43], [-0.22, 0.57, -2.03]]}, {"site": "S3", "mean": -1.72, "tensor": [[-1.71, 0.01, 0.27], [-0.14, -0.88, -0.29], [0.4, -0.38, -2.57]]}], "infrared_active_frequencies_cm-1": [50, 56, 75, 75, 84, 121, 133, 135, 160, 170, 177, 183, 194, 220, 243, 244, 264, 279, 284, 387, 406, 439, 486, 503, 523, 528, 587], "permittivity_that_each_adds": [0.16, 1.89, 3.58, 1.62, 0.25, 0.14, 0.22, 1.23, 0.07, 0.46, 0.0, 0.14, 0.07, 0.21, 0.14, 0.16, 0.02, 0.15, 0.01, 0.03, 0.01, 0.37, 0.0, 0.16, 0.14, 0.0, 0.17], "other_optical_frequencies_cm-1": [42, 46, 71, 81, 81, 88, 88, 97, 103, 123, 141, 159, 168, 170, 183, 192, 218, 227, 255, 270, 280, 282, 396, 399, 438, 485, 502, 518, 553, 586], "highest_polar_longitudinal_frequency_cm-1": 614}, "ground_state": {"method": "r²SCAN+rVV10", "program": "dft", "energy_above_hull_meV_per_atom": 0, "magnetic_order": "none"}, "notes_on_the_results": {"notes": ["Light that passes straight through the layers has indices of 2.572 and 2.655, which differ by 0.083.", "For a field straight across the layers the static permittivity is 7.91. Of the 11.4 that the ions add to the mean permittivity, 3.58 comes from the vibration at 75 cm⁻¹ (kinetic energy 48% S and 45% Sn), 1.89 from that at 56 cm⁻¹ (73% Sn and 26% S) and 1.62 from that at 75 cm⁻¹ (59% Sn, 25% S and 16% Si). The lowest vibration that adds 0.1 or more is at 50 cm⁻¹ (88% Sn and 11% S), and adds 0.16. The polar vibrations' mean frequency, weighted by what each adds and taken over inverse squares, is 81 cm⁻¹.", "The lowest optical vibration's kinetic energy is 91% Sn, and the highest one's 70% Si and 30% S.", "The structure's symmetry forbids piezoelectricity."]}, "run_times": {"this_property": ["r²SCAN+rVV10 finite-difference Γ-point phonons with their ground state (20 atoms, 32 k-points): 5.5 min on 16 vCPUs (Intel Xeon).", "r²SCAN DFPT permittivity and Born charges with their ground state (20 atoms, 32 k-points, further k-points of its own for the field's response): 1.9 min on 16 vCPUs (AMD EPYC).", "Together these used 2.0 vCPU-hours."]}}